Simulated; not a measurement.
{"formula": "ScCu4ZnAl2", "space_group": "R-3m", "property": "plasma frequency and Fermi velocity", "method": {"name": "r²SCAN", "program": "The DFT code and BoltzTraP2 26.3.1", "known_error": "In our tests on 28 metals, its plasma frequencies missed the measured ones by 13% in the median and were mostly too high, most of all in the magnets Fe and FeSn, at 1.7 and 2.6 times the measured."}, "notes": ["BoltzTraP2 interpolated the bands from 512 irreducible k-points. The sums over the Fermi surface are at 300 K, without spin–orbit coupling. The plasma frequency is Drude's, unscreened. All electrons are taken to have one mean free path λ, which isn't calculated. Correlations that make electrons heavier are left out."], "structure": {"cell": {"a": 4.183, "c": 22.126}, "sites": [["Sc", "3a", 0, 0, 0], ["Cu", "6c", 0, 0, 0.127], ["Cu", "6c", 0, 0, 0.3905], ["Zn", "3b", 0, 0, 0.5], ["Al", "6c", 0, 0, 0.2489]], "relaxed_in": "r²SCAN", "starting_structure": "a calculated one from the Alexandria database"}, "values": {"plasma_frequency_eV": 5.86, "rms_fermi_velocity_1e5_m_per_s": 6.44, "resistivity_times_mean_free_path_1e-16_ohm_m2": 9.88, "lowest_plasma_frequency_eV": 5.58, "highest_plasma_frequency_eV": 6.37, "resistivity_times_mean_free_path_along_best_axis_1e-16_ohm_m2": 8.47, "resistivity_times_mean_free_path_along_worst_axis_1e-16_ohm_m2": 10.8}, "ground_state": {"method": "r²SCAN", "program": "dft", "energy_above_hull_meV_per_atom": 90, "magnetic_order": "none"}, "notes_on_the_results": {"notes": ["The plasma frequency is 5.58 eV in the ab plane and 6.37 along c, with a root mean square of 5.86. On their own k-mesh, these sums have 0.44 states per eV and atom at the Fermi level.", "The resistivity times λ is 10.8 × 10⁻¹⁶ Ω m² in the ab plane and 8.47 along c, with a harmonic mean of 9.88."]}, "run_times": {"this_property": ["r²SCAN single point with band energies (8 atoms, 400 k-points, bands at 98 k-points): 9 s on 4 vCPUs (AMD EPYC).", "r²SCAN single point with band energies, 4 runs (8 atoms, 400 k-points): from 5 s (bands at 213 k-points) to 11 s (bands at 512 k-points) on 16 vCPUs, summing to 29 s.", "BoltzTraP2, band interpolation and Boltzmann transport, 3 runs (8 atoms, 6 bands): from 12 s (213 irreducible k-points) to 13 s (512 irreducible k-points) on 4 vCPUs (Intel Xeon), summing to 38 s.", "Together these used 11 vCPU-minutes."]}}